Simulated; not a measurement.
{"material": "Ruddlesden–Popper Ba₄Zr₃O₁₀, as a (001) film at −2% biaxial strain", "wanted": "its permittivity, soft modes and gap, as a capacitor's dielectric", "series": ["Ruddlesden–Popper Baₙ₊₁ZrₙO₃ₙ₊₁, as a (001) film at −2% biaxial strain: n changes", "Ruddlesden–Popper A₄Zr₃O₁₀, as a (001) film at −2% biaxial strain: A changes", "Ruddlesden–Popper Ba₄M₃O₁₀, as a (001) film at −2% biaxial strain: M changes", "Ruddlesden–Popper Ba₄Zr₃O₁₀, as a (001) film under biaxial strain: the strain changes"], "method": "Plane-wave PAW DFT in VASP 6.6.1 (a patched build, r10), at 0 K and without spin, in a neutral periodic cell, Ba₈Zr₆O₂₀. It has a cutoff of 600 eV, mostly the GW potentials, a correction for Pulay stress, and 16 k-points, moved a quarter of a step off Γ. The learned potential PET-MAD searched for distortions from 33 shaken starts, and PBEsol relaxed its lowest 2 minima and went on from the lowest. Each functional relaxed the atoms and the lattice itself, and went on downhill wherever a vibration at Γ was unstable, alone or with a strain, whose stiffness was taken from the learned potential. So only distortions with this cell's period were tried. The film is a bulk cell with no surfaces, which can stretch and shear out of its plane. Its strain is counted from the stress-free cell's lattice in the same functional, made tetragonal at its own volume, and is positive in tension. Force constants are by central differences: along all 99 directions in PBEsol, and along the soft and polar ones (22 in r²SCAN+rVV10 and 23 in the LDA) in the others, with PBEsol's between the rest. Optical permittivities and Born charges are by perturbation theory, which VASP doesn't have for meta-GGAs. So each permittivity that is labelled r²SCAN+rVV10 has that functional's structure and forces, but PBEsol's optical part and Born charges on that structure. For fields of 1 MV/cm, the atoms are relaxed at fixed strain under the field's forces on their zero-field Born charges, with the symmetry that the field leaves. Gaps are on a finer mesh through Γ. A hybrid's is for the r²SCAN+rVV10 structure, as PBEsol's gap there plus the hybrid's change from it on a coarse mesh. The dielectric-dependent hybrid is PBE0 with its share of exact exchange set to 1 over PBEsol's mean optical permittivity there.", "definitions": "Permittivities are relative and at fixed strain, for one domain with classical ions at 0 K, and have no part from moving walls, hopping defects or carriers. a, b and c are the conventional axes of the ideal Ruddlesden–Popper structure, as this cell deforms them. Where it shears them, values along a, b and c are along the three perpendicular directions that lie nearest to them. A mean is a third of the trace. A numerical range is for every force constant being 0.1 eV/Å² stiffer or softer, and a permittivity is given as over a value where a direction that carries a dipole is too flat to resolve. The permittivity between two fields is the change in electric displacement over the change in field, each applied to the relaxed cell. An axis's soft mode is the lowest transverse vibration that gives at least a tenth of the ions' permittivity along it, or else the one that gives most. Where several give about a tenth, a slight change in the forces can change which that is. Even with no strain, a film's plane can split equal vibrations, and so their share. A negative frequency is an imaginary one. A polar distortion is one that allows a polarisation which the ions on their ideal sites wouldn't, and may be only a dopant's off-centring. Shifts are from the nearest ideal sites, less the anions' mean shift. Their polarisation has no part from the electrons, and includes that of the atoms that move around a dopant or vacancy, which isn't ferroelectricity. Space groups hold within 0.012 Å, and coordinations are Hoppe's effective ones. A cell's framework is the bonds of the cations on Zr's sites, up to 1.3 times each one's mean length. The cell counts as its phase while it keeps most of the ideal framework's bonds, gains few others, and keeps roughly its shape, so it may be tilted, distorted, or rebuilt around a dopant.", "known_errors": ["Against measurements, where the first method is judged by marks that were set beforehand. In these checks alone, a cell with any polar distortion counts as having a 1/ε of 0, since none of the measured crystals is ferroelectric.", "1/ε of zirconates, hafnates, scandates and like perovskites at room temperature, in r²SCAN+rVV10, PBEsol and the LDA: 22 values are off by a mean 10%, 13% and 11%, or with signs −2.5%, −8% and −2.3% (mark 20%). That passes.", "1/ε between undoped oxides or their axes, in r²SCAN+rVV10, PBEsol and the LDA: 20 changes are off by 23%, 24% and 26% of their mean size (mark 50%); the sign is right in 20, 20 and 20 of 20 (mark 80%). That passes. Scored again afterwards, with each polar cell's own permittivity: 20 changes are off by 24%, 26% and 26% of their mean size; the sign is right in 20, 19 and 20 of 20.", "Anatase's soft mode under strain, with no measurement on strained rutile, in r²SCAN+rVV10, PBEsol and the LDA: 3 changes are off by 113%, 121% and 62% of their mean size (mark 50%); the sign is right in 3, 3 and 3 of 3 (mark 100%). That misses.", "The permittivity in a field has no check against measurements for such oxides.", "Undoped oxides' soft modes at room temperature, in r²SCAN+rVV10, PBEsol and the LDA: 11 values are off by a mean 17%, 27% and 15%, or with signs −14%, −27% and −9% (mark 15%). That misses.", "Lattice constants from rutile to RuO₂, IrO₂ and SnO₂, in r²SCAN+rVV10, PBEsol and the LDA: 6 changes are off by 10%, 17% and 16% of their mean size (mark 20%); the sign is right in 6, 6 and 6 of 6 (mark 100%). That passes.", "Undoped oxides' lattice constants at room temperature, in r²SCAN+rVV10, PBEsol and the LDA: 12 values are off by a mean 0.2%, 0.3% and 1.2%, or with signs −0.2%, −0.3% and −1.2% (mark 0.5%). That passes.", "Undoped oxides' optical permittivity, which for the first method is PBEsol's on its structure, in r²SCAN+rVV10, PBEsol and the LDA: 7 values are off by a mean 15%, 16% and 15%, or with signs 15%, 16% and 15% (mark 10%). That misses.", "Undoped oxides' gaps, mostly optical ones, in HSE06, the dielectric-dependent hybrid, r²SCAN+rVV10, PBEsol and the LDA: 18 values are off by a mean 8%, 6%, 29%, 42% and 40%, or with signs −2.6%, 3.0%, −29%, −42% and −40% (mark 10%); 11 changes are off by 38%, 20%, 38%, 48% and 43% of their mean size (mark 50%); the sign is right in 10, 11, 10, 9 and 10 of 11 (mark 80%). That passes.", "A ferroelectric cell's permittivity is that of one frozen domain. So a dopant or strain that makes it more polar can lower it here, and yet raise it at room temperature, by bringing the Curie point nearer. No such permittivity has a check against measurements.", "A finer k-mesh moved a soft mode's force constant by up to 0.1 eV/Å² in rutile, anatase and SrTiO₃, which is about 3% of a permittivity of 100, and 30% of one of 1,000. Equivalent axes can differ by as much. Four cases were repeated whole on finer meshes, which moved their gaps by under 1%.", "In the first 63 repeats in Quantum ESPRESSO, with other potentials, PBEsol's 1/ε differed by a median 3%. Soft crystals differed more: KTaO₃'s permittivity was about 330 here and 2,500 there, and BaO's 109 and 75.", "The learned potential slightly favours polar forms. Of the first 135 cells that were searched again from another seed, two ended lower, by 1 and 4 meV per formula unit. "], "static_permittivity_normal_to_the_film": {"r²SCAN+rVV10": 30.5, "PBEsol": 31.5, "LDA": 28.9}, "static_permittivity_along_a_b_c": {"r²SCAN+rVV10": [31.9, 31.9, 30.5], "PBEsol": [38.2, 38.2, 31.5], "LDA": [35.8, 35.8, 28.9]}, "mean_static_permittivity": {"r²SCAN+rVV10": 31.4, "PBEsol": 36.0, "LDA": 33.5}, "optical_permittivity_along_a_b_c": {"PBEsol on the r²SCAN+rVV10 structure": [4.76, 4.76, 4.78], "PBEsol": [4.76, 4.76, 4.8], "LDA": [4.75, 4.75, 4.8]}, "normal to the film": {"static_permittivity's_numerical_range": {"r²SCAN+rVV10": [29.9, 31.2], "PBEsol": [30.8, 32.2], "LDA": [28.4, 29.5]}, "permittivity_between_fields_of_±1_MV_per_cm": {"r²SCAN+rVV10": 30.5, "PBEsol": 31.5, "LDA": 28.9}, "polarisation_gained_in_each_field_uC_per_cm2": {"r²SCAN+rVV10": [2.61, 2.61], "PBEsol": [2.7, 2.7], "LDA": [2.47, 2.47]}, "energy_stored_in_each_field_J_per_cm3": {"r²SCAN+rVV10": [1.3, 1.3], "PBEsol": [1.34, 1.34], "LDA": [1.23, 1.23]}}, "soft_mode_along_a_b_c_per_cm": {"r²SCAN+rVV10": [128, 128, 148], "PBEsol": [117, 117, 147], "LDA": [122, 122, 157]}, "its_share_of_the_ions'_permittivity": {"r²SCAN+rVV10": [0.17, 0.17, 0.35], "PBEsol": [0.23, 0.23, 0.32], "LDA": [0.22, 0.22, 0.28]}, "the_cell's_lowest_and_highest_optical_vibration_per_cm": {"PBEsol": [52, 810]}, "gap_eV": {"r²SCAN+rVV10": 4.01, "PBEsol": 3.51, "LDA": 3.54, "HSE06": 5.03, "dielectric-dependent hybrid": 5.4}, "dielectric-dependent_hybrid's_share_of_exact_exchange": 0.21, "space_group": {"r²SCAN+rVV10": "Cmce", "PBEsol": "Cmce", "LDA": "Cmce"}, "a_b_c_A": {"r²SCAN+rVV10": [4.109, 4.109, 30.642], "PBEsol": [4.099, 4.099, 30.527], "LDA": [4.067, 4.067, 30.302]}, "angles_deg": {"r²SCAN+rVV10": [90.0, 90.0, 90.0], "PBEsol": [90.0, 90.0, 90.0], "LDA": [90.0, 90.0, 90.0]}, "volume_per_formula_unit_A3": {"r²SCAN+rVV10": 258.69, "PBEsol": 256.42, "LDA": 250.64}, "mean_polar_shift_of_Zr_along_a_b_c_A": {"r²SCAN+rVV10": [0.0, 0.0, 0.0], "PBEsol": [0.0, 0.0, 0.0], "LDA": [0.0, 0.0, 0.0]}, "mean_angle_at_the_anions_that_join_octahedra_deg": {"r²SCAN+rVV10": 171.7, "PBEsol": 169.4, "LDA": 168.6}, "as_a_film": {"normal_along_a_b_c": [0.0, 0.0, 1.0], "mean_stress_in_the_plane_GPa": {"r²SCAN+rVV10": -5.7, "PBEsol": -4.9, "LDA": -4.9}, "energy_over_the_stress-free_cell_meV_per_formula_unit": {"r²SCAN+rVV10": 197.7, "PBEsol": 161.0, "LDA": 157.4}}, "what_explains_them_in_r²SCAN+rVV10": {"by_element": {"Ba": {"mean_bond_A": 2.876, "shortest_bond_A": 2.666, "coordination": 9.9, "largest_shift_A": 0.08, "mean_PBEsol_born_charge_along_a_b_c_e": [2.66, 2.66, 2.89]}, "Zr": {"mean_bond_A": 2.083, "shortest_bond_A": 2.062, "coordination": 6.0, "largest_shift_A": 0.03, "mean_PBEsol_born_charge_along_a_b_c_e": [6.12, 6.12, 5.49]}, "O": {"largest_shift_A": 0.26, "mean_PBEsol_born_charge_along_a_b_c_e": [-2.9, -2.9, -2.8]}}, "framework's_bonds": {"ideal": 36, "lost": 0, "new": 0}, "valence_edge": {"over_the_mean_potential_at_the_oxygen_cores_eV": 121.54, "elements'_shares": {"O": 0.98}}, "conduction_edge": {"over_the_mean_potential_at_the_oxygen_cores_eV": 125.55, "elements'_shares": {"Zr": 0.9, "Ba": 0.06}}}, "changes": {"from": "Ruddlesden–Popper Ba₄Zr₃O₁₀, as a (001) film at 0% biaxial strain", "1000 over the static permittivity normal to the film": {"r²SCAN+rVV10": -3.6, "PBEsol": -1.2, "LDA": -1.0, "methods_agree_on_the_sign": "yes"}, "1000 over the mean static permittivity": {"r²SCAN+rVV10": 6.1, "PBEsol": 5.9, "LDA": 5.8, "methods_agree_on_the_sign": "yes"}, "the permittivity between fields of ±1 MV/cm normal to the film": {"r²SCAN+rVV10": 3.0, "PBEsol": 1.3, "LDA": 0.8, "methods_agree_on_the_sign": "too close to tell"}, "the gap, in eV": {"r²SCAN+rVV10": 0.29, "PBEsol": 0.31, "LDA": 0.32, "HSE06": 0.31, "dielectric-dependent hybrid": 0.3, "methods_agree_on_the_sign": "yes"}}, "r²SCAN+rVV10_structure": {"cell_A": [[4.109, 4.109, 0.0], [4.109, -4.109, 0.0], [-2.055, -2.055, -15.321]], "fractional_positions": {"Ba": "0.2046 0.5000 0.4092; 0.0692 0.5000 0.1384; 0.7046 0.0000 0.4092; 0.2954 0.0000 0.5908; 0.5692 0.0000 0.1384; 0.4308 0.0000 0.8616; 0.7954 0.5000 0.5908; 0.9308 0.5000 0.8616", "Zr": "0.3606 0.5000 0.7211; 0.1394 0.0000 0.2789; 0.8606 0.0000 0.7211; 0.0000 0.0000 0.0000; 0.6394 0.5000 0.2789; 0.5000 0.5000 0.0000", "O": "0.1319 0.2293 0.7225; 0.0906 0.7293 0.7225; 0.2916 0.5000 0.5832; 0.4307 0.5000 0.8614; 0.4094 0.2293 0.2775; 0.6319 0.2707 0.7225; 0.2084 0.0000 0.4168; 0.7916 0.0000 0.5832; 0.0693 0.0000 0.1386; 0.9307 0.0000 0.8614; 0.2187 0.2813 0.0000; 0.3681 0.7293 0.2775; 0.5906 0.7707 0.7225; 0.2813 0.7813 0.0000; 0.8681 0.7707 0.2775; 0.9094 0.2707 0.2775; 0.7084 0.5000 0.4168; 0.5693 0.5000 0.1386; 0.7813 0.7187 0.0000; 0.7187 0.2187 0.0000"}}, "run_times": ["a search with the learned potential PET-MAD, 2 runs (34 atoms): 88 to 171 s each on 16 vCPUs (Intel Xeon).", "PBEsol relaxation in VASP, 7 runs (34 atoms): 291 to 1,351 s each on 32 vCPUs (AMD EPYC, Intel Xeon).", "PBEsol forces on displaced atoms in VASP, 9 runs (34 atoms): 1,113 to 1,979 s each on 32 vCPUs (AMD EPYC, Intel Xeon).", "r²SCAN+rVV10 relaxation in VASP, 3 runs (34 atoms): 1,285 to 2,270 s each on 32 vCPUs (AMD EPYC, Intel Xeon).", "PBEsol permittivity and Born charges by perturbation theory in VASP, 3 runs (34 atoms): 2,467 to 3,154 s each on 32 vCPUs (AMD EPYC, Intel Xeon).", "r²SCAN+rVV10 forces on displaced atoms in VASP, 9 runs (34 atoms): 1,006 to 1,835 s each on 32 vCPUs (AMD EPYC, Intel Xeon).", "r²SCAN+rVV10 relaxation under constant forces in VASP (34 atoms): 1,933 s on 32 vCPUs (AMD EPYC).", "r²SCAN+rVV10 levels on a fine mesh in VASP (34 atoms): 444 s on 32 vCPUs (AMD EPYC).", "PBEsol relaxation under constant forces in VASP (34 atoms): 357 s on 32 vCPUs (AMD EPYC).", "PBEsol levels on a fine mesh in VASP, 3 runs (34 atoms): 171 to 301 s each on 32 vCPUs (AMD EPYC).", "LDA relaxation in VASP, 3 runs (34 atoms): 522 to 844 s each on 32 vCPUs (AMD EPYC, Intel Xeon).", "LDA forces on displaced atoms in VASP, 5 runs (34 atoms): 337 to 1,185 s each on 32 vCPUs (AMD EPYC, Intel Xeon).", "LDA permittivity and Born charges by perturbation theory in VASP (34 atoms): 1,504 s on 32 vCPUs (AMD EPYC).", "LDA relaxation under constant forces in VASP (34 atoms): 473 s on 32 vCPUs (AMD EPYC).", "LDA levels on a fine mesh in VASP (34 atoms): 180 s on 32 vCPUs (AMD EPYC).", "HSE06 single point in VASP, 2 runs (34 atoms): 1,171 to 1,634 s each on 32 vCPUs (Intel Xeon).", "dielectric-dependent hybrid single point in VASP (34 atoms): 1,579 s on 32 vCPUs (Intel Xeon)."]}